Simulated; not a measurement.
{"series": "Core levels after a step on several surfaces: SiH₃(NiPr₂) dissociates at its bond to NiPr₂", "what_changes": "the surface", "about": "These values are gathered from the members' own records, and the series may have further members that aren't given here. A pair of members is compared in the methods that have both. The methods disagree on it if two put it in opposite orders, each by more than any stated margin, and it's otherwise too close to tell if one is within that margin. Signs are counted likewise. A percentage is null where the mean size is within the margin. Agreement between methods doesn't show that they're right.", "quantities": [{"quantity": "Si 2p3/2 binding energy from the Fermi level, in eV", "methods_and_checks": ["Plane-wave PAW DFT in VASP 6.6.1, as the difference of total energies with and without a core hole, corrected on a surface for the hole's periodic images. Each functional takes the same structure, which r²SCAN+rVV10 in our DFT code relaxed, mostly from a learned potential's proposal. Each element's binding energies are tied to one measured line, so the functionals' agreement on their size shows little, and it's their changes between members that test them. The runs have a frozen core, and on our test molecules r²SCAN's 2p shifts of Al, Si, P and S were on average 6 to 7% larger than all-electron PySCF's, by up to 0.6 eV, and some metals' were off by as large a share or more. A small shift whose initial- and final-state parts nearly cancel can be off by a larger one. A member with unlike atoms of an element gives the sort that its note names. Unless the quantity names an element, that atom can be of another element from one member to the next, as the one that binds comes first. Outside metals each face has its own zero, its vacuum level, so a change of binding energy between faces includes that of their potentials, and spectra wouldn't show it as it stands. Members can differ in their site and coverage, and their own records have the known errors."], "members": [{"member": "Mo(110), with half a layer of O in threefold hollows (2×1)", "note": "2p3/2 of Si in SiH3, bonded to 3 H, and to O of the surface; its sort is unchecked against measurements", "r²SCAN": 101.41, "RPBE": 101.37, "PBEsol": 101.28}, {"member": "W(110), with half a layer of O in threefold hollows (2×1)", "note": "2p3/2 of Si in SiH3, bonded to 3 H, and to 3 W of the surface; its sort is unchecked against measurements", "r²SCAN": 99.41, "RPBE": 99.5, "PBEsol": 99.53}, {"member": "bare Al(111)", "note": "2p3/2 of Si in SiH3, bonded to 3 H, and to Al of the surface; its sort is unchecked against measurements", "r²SCAN": 99.37, "RPBE": 99.44, "PBEsol": 99.49}, {"member": "bare Co(0001)", "note": "2p3/2 of Si in SiH3, bonded to 3 H, and to 3 Co of the surface; its sort is unchecked against measurements", "r²SCAN": 99.66, "RPBE": 99.72, "PBEsol": 99.75}, {"member": "bare Cu(111)", "note": "2p3/2 of Si in SiH3, bonded to 3 H, and to 3 Cu of the surface; its sort is unchecked against measurements", "r²SCAN": 99.65, "RPBE": 99.71, "PBEsol": 99.71}, {"member": "bare Mo(110)", "note": "2p3/2 of Si in SiH3, bonded to 3 H, and to 3 Mo of the surface; its sort is unchecked against measurements", "r²SCAN": 99.71, "RPBE": 99.75, "PBEsol": 99.8}, {"member": "bare Ru(0001)", "note": "2p3/2 of Si in SiH3, bonded to 3 H, and to 3 Ru of the surface; its own record has a doubt; its sort is unchecked against measurements", "r²SCAN": 99.79, "RPBE": 99.83, "PBEsol": 99.88}, {"member": "bare TiN(100)", "note": "2p3/2 of Si in SiH3, bonded to 3 H, and to 2 Ti of the surface; its sort is unchecked against measurements", "r²SCAN": 99.85, "RPBE": 99.85, "PBEsol": 99.85}, {"member": "bare W(110)", "note": "2p3/2 of Si in SiH3, bonded to 3 H, and to 3 W of the surface; its sort is unchecked against measurements", "r²SCAN": 99.73, "RPBE": 99.77, "PBEsol": 99.83}], "agreement": {"margin": 0.1, "all methods": {"on_each_member's_sign": {"agree": 9, "disagree": 0}, "on_each_pair's_order": {"agree": 23, "disagree": 0, "too_close_to_tell": 13}}, "RPBE against r²SCAN": {"on_each_member's_sign": {"agree": 9, "disagree": 0}, "on_each_pair's_order": {"agree": 24, "disagree": 0, "too_close_to_tell": 12}, "mean_difference": 0.04, "mean_absolute_difference_as_percent_of_the_mean_size": 0.0, "mean_absolute_difference_in_changes_between_members_as_percent_of_their_mean_size": 8.0}, "PBEsol against r²SCAN": {"on_each_member's_sign": {"agree": 9, "disagree": 0}, "on_each_pair's_order": {"agree": 23, "disagree": 0, "too_close_to_tell": 13}, "mean_difference": 0.06, "mean_absolute_difference_as_percent_of_the_mean_size": 0.1, "mean_absolute_difference_in_changes_between_members_as_percent_of_their_mean_size": 14.6}}}, {"quantity": "N 1s binding energy from the Fermi level, in eV", "methods_and_checks": ["Plane-wave PAW DFT in VASP 6.6.1, as the difference of total energies with and without a core hole, corrected on a surface for the hole's periodic images. Each functional takes the same structure, which r²SCAN+rVV10 in our DFT code relaxed, mostly from a learned potential's proposal. Each element's binding energies are tied to one measured line, so the functionals' agreement on their size shows little, and it's their changes between members that test them. The runs have a frozen core, and on our test molecules r²SCAN's 2p shifts of Al, Si, P and S were on average 6 to 7% larger than all-electron PySCF's, by up to 0.6 eV, and some metals' were off by as large a share or more. A small shift whose initial- and final-state parts nearly cancel can be off by a larger one. A member with unlike atoms of an element gives the sort that its note names. Unless the quantity names an element, that atom can be of another element from one member to the next, as the one that binds comes first. Outside metals each face has its own zero, its vacuum level, so a change of binding energy between faces includes that of their potentials, and spectra wouldn't show it as it stands. Members can differ in their site and coverage, and their own records have the known errors."], "members": [{"member": "Mo(110), with half a layer of O in threefold hollows (2×1)", "note": "1s of N in C6H14N, bonded to 2 C, and to 2 Mo of the surface; its sort is unchecked against measurements", "r²SCAN": 397.71, "RPBE": 397.81, "PBEsol": 397.99}, {"member": "W(110), with half a layer of O in threefold hollows (2×1)", "note": "1s of N in C6H14N, bonded to 2 C, and to 2 W of the surface; its sort is unchecked against measurements", "r²SCAN": 397.9, "RPBE": 398.01, "PBEsol": 398.18}, {"member": "bare Al(111)", "note": "1s of N in C6H14N, bonded to 2 C, and to Al of the surface; its sort is unchecked against measurements", "r²SCAN": 397.02, "RPBE": 397.07, "PBEsol": 397.27}, {"member": "bare Co(0001)", "note": "1s of N in C6H14N, bonded to 2 C, and to 2 Co of the surface; its sort is unchecked against measurements", "r²SCAN": 397.55, "RPBE": 397.69, "PBEsol": 397.86}, {"member": "bare Cu(111)", "note": "1s of N in C6H14N, bonded to 2 C, and to 2 Cu of the surface; its sort is unchecked against measurements", "r²SCAN": 397.28, "RPBE": 397.38, "PBEsol": 397.54}, {"member": "bare Mo(110)", "note": "1s of N in C6H14N, bonded to 2 C, and to 2 Mo of the surface; its sort is unchecked against measurements", "r²SCAN": 398.14, "RPBE": 398.19, "PBEsol": 398.35}, {"member": "bare Ru(0001)", "note": "1s of N in C6H14N, bonded to 2 C, and to Ru of the surface; its own record has a doubt; its sort is unchecked against measurements", "r²SCAN": 397.15, "RPBE": 397.23, "PBEsol": 397.42}, {"member": "bare TiN(100)", "note": "1s of N in C6H14N, bonded to 2 C, and to Ti of the surface; its sort is unchecked against measurements", "r²SCAN": 397.65, "RPBE": 397.61, "PBEsol": 397.73}, {"member": "bare W(110)", "note": "1s of N in C6H14N, bonded to 2 C, and to 2 W of the surface; its sort is unchecked against measurements", "r²SCAN": 398.31, "RPBE": 398.38, "PBEsol": 398.54}], "agreement": {"margin": 0.1, "all methods": {"on_each_member's_sign": {"agree": 9, "disagree": 0}, "on_each_pair's_order": {"agree": 34, "disagree": 0, "too_close_to_tell": 2}}, "RPBE against r²SCAN": {"on_each_member's_sign": {"agree": 9, "disagree": 0}, "on_each_pair's_order": {"agree": 34, "disagree": 0, "too_close_to_tell": 2}, "mean_difference": 0.0733, "mean_absolute_difference_as_percent_of_the_mean_size": 0.0, "mean_absolute_difference_in_changes_between_members_as_percent_of_their_mean_size": 10.8}, "PBEsol against r²SCAN": {"on_each_member's_sign": {"agree": 9, "disagree": 0}, "on_each_pair's_order": {"agree": 34, "disagree": 0, "too_close_to_tell": 2}, "mean_difference": 0.241, "mean_absolute_difference_as_percent_of_the_mean_size": 0.1, "mean_absolute_difference_in_changes_between_members_as_percent_of_their_mean_size": 13.1}}}, {"quantity": "C 1s binding energy from the Fermi level, in eV", "methods_and_checks": ["Plane-wave PAW DFT in VASP 6.6.1, as the difference of total energies with and without a core hole, corrected on a surface for the hole's periodic images. Each functional takes the same structure, which r²SCAN+rVV10 in our DFT code relaxed, mostly from a learned potential's proposal. Each element's binding energies are tied to one measured line, so the functionals' agreement on their size shows little, and it's their changes between members that test them. The runs have a frozen core, and on our test molecules r²SCAN's 2p shifts of Al, Si, P and S were on average 6 to 7% larger than all-electron PySCF's, by up to 0.6 eV, and some metals' were off by as large a share or more. A small shift whose initial- and final-state parts nearly cancel can be off by a larger one. A member with unlike atoms of an element gives the sort that its note names. Unless the quantity names an element, that atom can be of another element from one member to the next, as the one that binds comes first. Outside metals each face has its own zero, its vacuum level, so a change of binding energy between faces includes that of their potentials, and spectra wouldn't show it as it stands. Members can differ in their site and coverage, and their own records have the known errors."], "members": [{"member": "Mo(110), with half a layer of O in threefold hollows (2×1)", "note": "1s of C in C6H14N, bonded to H, N and 2 C; the mean of 1 at 285.08 and 1 at 285.19 in r²SCAN; its sort is unchecked against measurements", "r²SCAN": 285.13, "RPBE": 285.16, "PBEsol": 285.19}, {"member": "W(110), with half a layer of O in threefold hollows (2×1)", "note": "1s of C in C6H14N, bonded to H, N and 2 C; the mean of 1 at 284.95 and 1 at 285.14 in r²SCAN; its sort is unchecked against measurements", "r²SCAN": 285.04, "RPBE": 285.07, "PBEsol": 285.12}, {"member": "bare Al(111)", "note": "1s of C in C6H14N, bonded to H, N and 2 C; its sort is unchecked against measurements", "r²SCAN": 285.47, "RPBE": 285.49, "PBEsol": 285.58}, {"member": "bare Co(0001)", "note": "1s of C in C6H14N, bonded to H, N and 2 C; its sort is unchecked against measurements", "r²SCAN": 285.19, "RPBE": 285.2, "PBEsol": 285.24}, {"member": "bare Cu(111)", "note": "1s of C in C6H14N, bonded to H, N and 2 C; its sort is unchecked against measurements", "r²SCAN": 285.07, "RPBE": 285.08, "PBEsol": 285.11}, {"member": "bare Mo(110)", "note": "1s of C in C6H14N, bonded to H, N and 2 C; its sort is unchecked against measurements", "r²SCAN": 285.65, "RPBE": 285.6, "PBEsol": 285.63}, {"member": "bare Ru(0001)", "note": "1s of C in C6H14N, bonded to H, N and 2 C; its own record has a doubt; its sort is unchecked against measurements", "r²SCAN": 285.24, "RPBE": 285.22, "PBEsol": 285.26}, {"member": "bare TiN(100)", "note": "1s of C in C6H14N, bonded to H, N and 2 C; its own record has a doubt; its sort is unchecked against measurements. With a hole in every cell the work function is under 2 eV, so the species probably draws too many electrons.", "r²SCAN": 286.38, "RPBE": 286.3, "PBEsol": 286.3}, {"member": "bare W(110)", "note": "1s of C in C6H14N, bonded to H, N and 2 C; its sort is unchecked against measurements", "r²SCAN": 285.55, "RPBE": 285.51, "PBEsol": 285.56}], "agreement": {"margin": 0.1, "all methods": {"on_each_member's_sign": {"agree": 9, "disagree": 0}, "on_each_pair's_order": {"agree": 27, "disagree": 0, "too_close_to_tell": 9}}, "RPBE against r²SCAN": {"on_each_member's_sign": {"agree": 9, "disagree": 0}, "on_each_pair's_order": {"agree": 28, "disagree": 0, "too_close_to_tell": 8}, "mean_difference": -0.01, "mean_absolute_difference_as_percent_of_the_mean_size": 0.0, "mean_absolute_difference_in_changes_between_members_as_percent_of_their_mean_size": 10.1}, "PBEsol against r²SCAN": {"on_each_member's_sign": {"agree": 9, "disagree": 0}, "on_each_pair's_order": {"agree": 27, "disagree": 0, "too_close_to_tell": 9}, "mean_difference": 0.03, "mean_absolute_difference_as_percent_of_the_mean_size": 0.0, "mean_absolute_difference_in_changes_between_members_as_percent_of_their_mean_size": 14.5}}}, {"quantity": "shift from the substrate's own line, of a surface atom that the species has changed, in eV", "methods_and_checks": ["Plane-wave PAW DFT in VASP 6.6.1, as the difference of total energies with and without a core hole, corrected on a surface for the hole's periodic images. Each functional takes the same structure, which r²SCAN+rVV10 in our DFT code relaxed, mostly from a learned potential's proposal. Each element's binding energies are tied to one measured line, so the functionals' agreement on their size shows little, and it's their changes between members that test them. The runs have a frozen core, and on our test molecules r²SCAN's 2p shifts of Al, Si, P and S were on average 6 to 7% larger than all-electron PySCF's, by up to 0.6 eV, and some metals' were off by as large a share or more. A small shift whose initial- and final-state parts nearly cancel can be off by a larger one. A member with unlike atoms of an element gives the sort that its note names. Unless the quantity names an element, that atom can be of another element from one member to the next, as the one that binds comes first. Outside metals each face has its own zero, its vacuum level, so a change of binding energy between faces includes that of their potentials, and spectra wouldn't show it as it stands. Members can differ in their site and coverage, and their own records have the known errors."], "members": [{"member": "Mo(110), with half a layer of O in threefold hollows (2×1)", "note": "3d5/2 of surface Mo bonded to O and 10 Mo, and to N of the species; its sort is unchecked against measurements", "r²SCAN": 0.34, "RPBE": 0.28, "PBEsol": 0.27}, {"member": "W(110), with half a layer of O in threefold hollows (2×1)", "note": "4f7/2 of surface W bonded to O and 10 W, and to N of the species; its sort is unchecked against measurements", "r²SCAN": 0.34, "RPBE": 0.31, "PBEsol": 0.3}, {"member": "bare Al(111)", "note": "2p3/2 of surface Al bonded to 6 Al, and to N of the species; its sort is unchecked against measurements", "r²SCAN": 0.04, "RPBE": 0.1, "PBEsol": 0.1}, {"member": "bare AlN(10-10)", "note": "2p3/2 of surface Al bonded to 3 N, and to N of the species; its sort is unchecked against measurements", "r²SCAN": 0.71, "HSE06": 0.73, "PBEsol": 0.66}, {"member": "bare Co(0001)", "note": "2p3/2 of surface Co bonded to 9 Co, and to N of the species; its own record has a doubt; its sort is unchecked against measurements", "r²SCAN": -0.03, "RPBE": -0.09, "PBEsol": -0.09}, {"member": "bare Cu(111)", "note": "2p3/2 of surface Cu bonded to 9 Cu, and to N of the species; its sort is unchecked against measurements", "r²SCAN": -0.35, "RPBE": -0.34, "PBEsol": -0.33}, {"member": "bare GaAs(110)", "note": "2p3/2 of surface Ga bonded to 3 As, and to N of the species; its sort is unchecked against measurements", "r²SCAN": -0.21, "HSE06": -0.19, "PBEsol": -0.19}, {"member": "bare Ge(100), with buckled dimers (p(2×2))", "note": "3d5/2 of surface Ge bonded to 3 Ge, and to N of the species; its sort is unchecked against measurements", "r²SCAN": 0.42, "HSE06": 0.45, "PBEsol": 0.38}, {"member": "bare InAs(110)", "note": "3d5/2 of surface In bonded to 3 As, and to N of the species; its sort is unchecked against measurements", "r²SCAN": -0.25, "HSE06": -0.23, "PBEsol": -0.21}, {"member": "bare Mo(110)", "note": "3d5/2 of surface Mo bonded to 10 Mo, and to N of the species; its sort is unchecked against measurements", "r²SCAN": -0.08, "RPBE": -0.11, "PBEsol": -0.1}, {"member": "bare Ru(0001)", "note": "3d5/2 of surface Ru bonded to 9 Ru, and to N of the species; its own record has a doubt; its sort is unchecked against measurements", "r²SCAN": 0.06, "RPBE": 0.05, "PBEsol": 0.07}, {"member": "bare TiN(100)", "note": "2p3/2 of surface Ti bonded to 5 N, and to N of the species; its sort is unchecked against measurements", "r²SCAN": 0.6, "RPBE": 0.5, "PBEsol": 0.47}, {"member": "bare W(110)", "note": "4f7/2 of surface W bonded to 10 W, and to N of the species; its sort is unchecked against measurements", "r²SCAN": -0.15, "RPBE": -0.16, "PBEsol": -0.14}, {"member": "bare rutile TiO₂(110)", "note": "2p3/2 of surface Ti bonded to 5 O, and to N of the species; its sort is unchecked against measurements", "r²SCAN": -0.62, "HSE06": -0.85, "PBEsol": -0.52}], "agreement": {"margin": 0.1, "all methods": {"on_each_member's_sign": {"agree": 10, "disagree": 0, "too_close_to_tell": 4}, "on_each_pair's_order": {"agree": 75, "disagree": 0, "too_close_to_tell": 16}}, "PBEsol against r²SCAN": {"on_each_member's_sign": {"agree": 10, "disagree": 0, "too_close_to_tell": 4}, "on_each_pair's_order": {"agree": 75, "disagree": 0, "too_close_to_tell": 16}, "mean_difference": -0.0107, "mean_absolute_difference_as_percent_of_the_mean_size": 16.0, "mean_absolute_difference_in_changes_between_members_as_percent_of_their_mean_size": 15.5}, "RPBE against r²SCAN": {"on_each_member's_sign": {"agree": 5, "disagree": 0, "too_close_to_tell": 4}, "on_each_pair's_order": {"agree": 29, "disagree": 0, "too_close_to_tell": 7}, "mean_difference": -0.0256, "mean_absolute_difference_as_percent_of_the_mean_size": 18.6, "mean_absolute_difference_in_changes_between_members_as_percent_of_their_mean_size": 15.6}, "HSE06 against r²SCAN": {"on_each_member's_sign": {"agree": 5, "disagree": 0}, "on_each_pair's_order": {"agree": 9, "disagree": 0, "too_close_to_tell": 1}, "mean_difference": -0.028, "mean_absolute_difference_as_percent_of_the_mean_size": 14.5, "mean_absolute_difference_in_changes_between_members_as_percent_of_their_mean_size": 15.6}}}, {"quantity": "Si 2p3/2 binding energy from the clean face's vacuum level, in eV", "methods_and_checks": ["Plane-wave PAW DFT in VASP 6.6.1, as the difference of total energies with and without a core hole, corrected on a surface for the hole's periodic images. Each functional takes the same structure, which r²SCAN+rVV10 in our DFT code relaxed, mostly from a learned potential's proposal. Each element's binding energies are tied to one measured line, so the functionals' agreement on their size shows little, and it's their changes between members that test them. The runs have a frozen core, and on our test molecules r²SCAN's 2p shifts of Al, Si, P and S were on average 6 to 7% larger than all-electron PySCF's, by up to 0.6 eV, and some metals' were off by as large a share or more. A small shift whose initial- and final-state parts nearly cancel can be off by a larger one. A member with unlike atoms of an element gives the sort that its note names. Unless the quantity names an element, that atom can be of another element from one member to the next, as the one that binds comes first. Outside metals each face has its own zero, its vacuum level, so a change of binding energy between faces includes that of their potentials, and spectra wouldn't show it as it stands. Members can differ in their site and coverage, and their own records have the known errors."], "members": [{"member": "bare AlN(10-10)", "note": "2p3/2 of Si in SiH3, bonded to 3 H, and to N of the surface; its sort is unchecked against measurements", "r²SCAN": 106.29, "HSE06": 106.37, "PBEsol": 106.18}, {"member": "bare GaAs(110)", "note": "2p3/2 of Si in SiH3, bonded to 3 H, and to As of the surface; its sort is unchecked against measurements", "r²SCAN": 105.45, "HSE06": 105.46, "PBEsol": 105.34}, {"member": "bare Ge(100), with buckled dimers (p(2×2))", "note": "2p3/2 of Si in SiH3, bonded to 3 H, and to Ge of the surface; its sort is unchecked against measurements", "r²SCAN": 104.73, "HSE06": 104.71, "PBEsol": 104.71}, {"member": "bare InAs(110)", "note": "2p3/2 of Si in SiH3, bonded to 3 H, and to As of the surface; its sort is unchecked against measurements", "r²SCAN": 105.26, "HSE06": 105.25, "PBEsol": 105.15}, {"member": "bare rutile TiO₂(110)", "note": "2p3/2 of Si in SiH3, bonded to 3 H, and to O of the surface; its sort is unchecked against measurements", "r²SCAN": 107.1, "HSE06": 107.22, "PBEsol": 106.94}], "agreement": {"margin": 0.1, "all methods": {"on_each_member's_sign": {"agree": 5, "disagree": 0}, "on_each_pair's_order": {"agree": 10, "disagree": 0}}, "HSE06 against r²SCAN": {"on_each_member's_sign": {"agree": 5, "disagree": 0}, "on_each_pair's_order": {"agree": 10, "disagree": 0}, "mean_difference": 0.036, "mean_absolute_difference_as_percent_of_the_mean_size": 0.0, "mean_absolute_difference_in_changes_between_members_as_percent_of_their_mean_size": 6.4}, "PBEsol against r²SCAN": {"on_each_member's_sign": {"agree": 5, "disagree": 0}, "on_each_pair's_order": {"agree": 10, "disagree": 0}, "mean_difference": -0.102, "mean_absolute_difference_as_percent_of_the_mean_size": 0.1, "mean_absolute_difference_in_changes_between_members_as_percent_of_their_mean_size": 4.9}}}, {"quantity": "N 1s binding energy from the clean face's vacuum level, in eV", "methods_and_checks": ["Plane-wave PAW DFT in VASP 6.6.1, as the difference of total energies with and without a core hole, corrected on a surface for the hole's periodic images. Each functional takes the same structure, which r²SCAN+rVV10 in our DFT code relaxed, mostly from a learned potential's proposal. Each element's binding energies are tied to one measured line, so the functionals' agreement on their size shows little, and it's their changes between members that test them. The runs have a frozen core, and on our test molecules r²SCAN's 2p shifts of Al, Si, P and S were on average 6 to 7% larger than all-electron PySCF's, by up to 0.6 eV, and some metals' were off by as large a share or more. A small shift whose initial- and final-state parts nearly cancel can be off by a larger one. A member with unlike atoms of an element gives the sort that its note names. Unless the quantity names an element, that atom can be of another element from one member to the next, as the one that binds comes first. Outside metals each face has its own zero, its vacuum level, so a change of binding energy between faces includes that of their potentials, and spectra wouldn't show it as it stands. Members can differ in their site and coverage, and their own records have the known errors."], "members": [{"member": "bare AlN(10-10)", "note": "1s of N in C6H14N, bonded to 2 C, and to Al of the surface; its sort is unchecked against measurements", "r²SCAN": 402.62, "HSE06": 402.62, "PBEsol": 402.82}, {"member": "bare GaAs(110)", "note": "1s of N in C6H14N, bonded to 2 C, and to Ga of the surface; its sort is unchecked against measurements", "r²SCAN": 401.76, "HSE06": 401.75, "PBEsol": 401.97}, {"member": "bare Ge(100), with buckled dimers (p(2×2))", "note": "1s of N in C6H14N, bonded to 2 C, and to Ge of the surface; its sort is unchecked against measurements", "r²SCAN": 402.32, "HSE06": 402.3, "PBEsol": 402.44}, {"member": "bare InAs(110)", "note": "1s of N in C6H14N, bonded to 2 C, and to In of the surface; its sort is unchecked against measurements", "r²SCAN": 401.25, "HSE06": 401.21, "PBEsol": 401.48}, {"member": "bare rutile TiO₂(110)", "note": "1s of N in C6H14N, bonded to 2 C, and to Ti of the surface; its sort is unchecked against measurements", "r²SCAN": 403.23, "HSE06": 403.35, "PBEsol": 403.37}], "agreement": {"margin": 0.1, "all methods": {"on_each_member's_sign": {"agree": 5, "disagree": 0}, "on_each_pair's_order": {"agree": 10, "disagree": 0}}, "HSE06 against r²SCAN": {"on_each_member's_sign": {"agree": 5, "disagree": 0}, "on_each_pair's_order": {"agree": 10, "disagree": 0}, "mean_difference": 0.01, "mean_absolute_difference_as_percent_of_the_mean_size": 0.0, "mean_absolute_difference_in_changes_between_members_as_percent_of_their_mean_size": 7.1}, "PBEsol against r²SCAN": {"on_each_member's_sign": {"agree": 5, "disagree": 0}, "on_each_pair's_order": {"agree": 10, "disagree": 0}, "mean_difference": 0.18, "mean_absolute_difference_as_percent_of_the_mean_size": 0.0, "mean_absolute_difference_in_changes_between_members_as_percent_of_their_mean_size": 6.0}}}, {"quantity": "C 1s binding energy from the clean face's vacuum level, in eV", "methods_and_checks": ["Plane-wave PAW DFT in VASP 6.6.1, as the difference of total energies with and without a core hole, corrected on a surface for the hole's periodic images. Each functional takes the same structure, which r²SCAN+rVV10 in our DFT code relaxed, mostly from a learned potential's proposal. Each element's binding energies are tied to one measured line, so the functionals' agreement on their size shows little, and it's their changes between members that test them. The runs have a frozen core, and on our test molecules r²SCAN's 2p shifts of Al, Si, P and S were on average 6 to 7% larger than all-electron PySCF's, by up to 0.6 eV, and some metals' were off by as large a share or more. A small shift whose initial- and final-state parts nearly cancel can be off by a larger one. A member with unlike atoms of an element gives the sort that its note names. Unless the quantity names an element, that atom can be of another element from one member to the next, as the one that binds comes first. Outside metals each face has its own zero, its vacuum level, so a change of binding energy between faces includes that of their potentials, and spectra wouldn't show it as it stands. Members can differ in their site and coverage, and their own records have the known errors."], "members": [{"member": "bare AlN(10-10)", "note": "1s of C in C6H14N, bonded to H, N and 2 C; its sort is unchecked against measurements", "r²SCAN": 290.63, "HSE06": 290.65, "PBEsol": 290.71}, {"member": "bare GaAs(110)", "note": "1s of C in C6H14N, bonded to H, N and 2 C; its sort is unchecked against measurements", "r²SCAN": 289.79, "HSE06": 289.78, "PBEsol": 289.85}, {"member": "bare Ge(100), with buckled dimers (p(2×2))", "note": "1s of C in C6H14N, bonded to H, N and 2 C; its sort is unchecked against measurements", "r²SCAN": 290.33, "HSE06": 290.33, "PBEsol": 290.33}, {"member": "bare InAs(110)", "note": "1s of C in C6H14N, bonded to H, N and 2 C; its sort is unchecked against measurements", "r²SCAN": 289.71, "HSE06": 289.68, "PBEsol": 289.8}, {"member": "bare rutile TiO₂(110)", "note": "1s of C in C6H14N, bonded to H, N and 2 C; its sort is unchecked against measurements", "r²SCAN": 291.21, "HSE06": 291.29, "PBEsol": 291.22}], "agreement": {"margin": 0.1, "all methods": {"on_each_member's_sign": {"agree": 5, "disagree": 0}, "on_each_pair's_order": {"agree": 9, "disagree": 0, "too_close_to_tell": 1}}, "HSE06 against r²SCAN": {"on_each_member's_sign": {"agree": 5, "disagree": 0}, "on_each_pair's_order": {"agree": 9, "disagree": 0, "too_close_to_tell": 1}, "mean_difference": 0.012, "mean_absolute_difference_as_percent_of_the_mean_size": 0.0, "mean_absolute_difference_in_changes_between_members_as_percent_of_their_mean_size": 6.5}, "PBEsol against r²SCAN": {"on_each_member's_sign": {"agree": 5, "disagree": 0}, "on_each_pair's_order": {"agree": 9, "disagree": 0, "too_close_to_tell": 1}, "mean_difference": 0.048, "mean_absolute_difference_as_percent_of_the_mean_size": 0.0, "mean_absolute_difference_in_changes_between_members_as_percent_of_their_mean_size": 6.5}}}]}